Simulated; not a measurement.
{"formula": "Pr2BC", "space_group": "C2/m", "property": "one free layer's structure and bands, and the energy to peel it off the crystal", "method": {"name": "r²SCAN+rVV10", "program": "our DFT code", "known_error": "Layers with moments or a Hubbard U are all but untested against measurement, and in our tests of r²SCAN+rVV10 on others its exfoliation energies lay within the wide scatter of measurements for three crystals and 35% under the one measurement for a fourth, and of gapless layers only graphene has been compared, whose work function it put 0.3 eV too low."}, "notes": ["Those differ slightly, which adds to the error of any difference between the runs, and can by itself fail a check.", "The layer's values leave out spin–orbit coupling.", "r²SCAN can give a metal moments that the real one lacks, so the layer's may be false, and so may the bands that it has with them.", "The layer was relaxed with about 14 Å of vacuum between its images, keeping its symmetry, and wasn't tested for distortions or unstable vibrations. Its cell is converged to about 0.3% by its stress, with any steps made between relaxations in fixed cells.", "The space group and the ground state are the bulk crystal's, as are the sizes of the errors in the later notes, though their warnings about the method hold for the layer too.", "The remaining notes are on the crystal's structure and ground state.", "Pr is calculated as trivalent, with its 4f electrons held in the core, so their moment and levels are left out. Its PAW file is pslibrary's, regenerated with an added f projector that was set by agreement with VASP."], "caution": "Some of these results are doubtful; see the notes after them.", "structure": {"free_layer": {"layer_group_in_its_standard_setting": "c2/m11", "cell": {"a": 3.663, "b": 7.419, "gamma": 104.29}, "columns": ["element", "x", "y", "height_Å"], "atoms": [["Pr", 0.5639, 0.1278, -1.687], ["Pr", 0.3049, 0.6098, -1.355], ["Pr", 0.6951, 0.3902, 1.355], ["Pr", 0.4361, 0.8722, 1.687], ["B", 0.9459, 0.8918, -0.316], ["B", 0.0541, 0.1082, 0.316], ["C", 0.15, 0.3, -0.313], ["C", 0.85, 0.7, 0.313]], "relaxed_in": "r²SCAN+rVV10"}, "bulk_crystal": {"cell": {"a": 13.451, "b": 3.703, "c": 9.593, "beta": 131.32}, "sites": [["Pr", "4i", 0.0589, 0, 0.3586], ["Pr", "4i", 0.2913, 0, 0.8787], ["B", "4i", 0.4264, 0, 0.3926], ["C", "4i", 0.3736, 0, 0.1982]], "relaxed_in": "r²SCAN+rVV10", "starting_structure": "a calculated one from the Materials Project"}}, "values": {"exfoliation_energy_meV_per_Å2": 78.2, "exfoliation_energy_meV_per_atom": 261, "layer_band_gap_eV": 0.0, "layer_states_at_fermi_level_per_eV_per_atom": 0.57, "layer_work_function_eV": 3.19, "layer_magnetic_order_without_4f_moments": "ferromagnetic", "layer_net_moment_without_4f_moments_μB_per_formula_unit": 0.83, "layer_thickness_between_outermost_nuclei_Å": 3.37, "layer_strain_when_freed_percent": {"least": -1.1, "greatest": -0.4}, "layer_spacing_in_the_crystal_Å": 6.72, "shortest_contact_between_layers_Å": 4.33}, "ground_state": {"method": "r²SCAN+rVV10", "program": "our DFT code", "energy_above_hull_meV_per_atom": 0, "magnetic_order_without_4f_moments": "none"}, "notes_on_the_results": {"notes": ["Unlike the crystal, the free layer has moments, from a start with parallel spins, which alone was tried.", "The shortest contact between the crystal's layers is Pr–Pr, which may be partly a chemical bond, unlike those in the van der Waals crystals of our tests."]}, "run_times": {"this_property": ["Our DFT code, r²SCAN+rVV10 single point, 10 runs (8 atoms): from 18 s to 34 s (both of those: 120 k-points, spin-polarised, cell with vacuum) on 16 vCPUs (AMD EPYC), summing to 4.2 min.", "Our DFT code, r²SCAN+rVV10 single point (8 atoms, 120 k-points, cell with vacuum): 20 s on 16 vCPUs (AMD EPYC).", "Our DFT code, r²SCAN+rVV10 relaxation in a fixed cell, 4 runs (8 atoms, 120 k-points, spin-polarised, cell with vacuum): from 24 s (5 steps) to 44 s (7 steps) on 16 vCPUs (AMD EPYC), summing to 2.2 min.", "Our DFT code, r²SCAN+rVV10 single point with band energies (8 atoms, 120 k-points, bands at 125 k-points, spin-polarised, cell with vacuum): 37 s on 16 vCPUs (AMD EPYC).", "Together these used 1.9 vCPU-hours."]}}